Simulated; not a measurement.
{"formula": "SrNbO3", "space_group": "Pm-3m", "property": "electric field gradients and quadrupole couplings", "method": {"name": "r²SCAN", "program": "dft", "known_error": "In our tests on 74 crystals, 83 quadrupole couplings of various elements lay typically 10% from the measured ones, and within 25% four times in five, though small ones can be far off."}, "notes": ["The gradients are for atoms at rest. Vzz is the tensor's principal value of largest size. A coupling is the size of eQVzz/h, for the isotope's tabulated quadrupole moment Q (Stone, IAEA, INDC(NDS)-0833, 2021).", "The remaining notes are on the crystal's structure and ground state.", "A measured crystal that otherwise matches it is reported with a distortion to a lower symmetry, which the calculated one lacks."], "values": {"sites": {"Sr": {"Vzz_1e21_V_per_m2": 0.0}, "Nb": {"Vzz_1e21_V_per_m2": 0.0}, "O": {"Vzz_1e21_V_per_m2": -0.46, "asymmetry": 0.0, "Vzz_axis": "along ⟨100⟩ (towards a neighbouring Nb)", "isotope": "17O", "quadrupole_coupling_size_MHz": 0.288, "highest_NQR_line_MHz": 0.086}}}, "structure": {"cell": {"a": 4.038}, "sites": [["Sr", "1a", 0, 0, 0], ["Nb", "1b", 0.5, 0.5, 0.5], ["O", "3c", 0, 0.5, 0.5]], "relaxed_in": "r²SCAN", "starting_structure": "a calculated one from the Materials Project"}, "ground_state": {"method": "r²SCAN", "program": "dft", "energy_above_hull_meV_per_atom": 4, "magnetic_order": "none"}, "notes_on_the_results": {"notes": ["By Löwdin's projections, O's p orbital along the axis of Vzz holds 1.63 electrons, and the two across it 1.66 each on average. These counts move charge from anions to cations, so they compare only between sites with like neighbours, and to about 0.03 electron. So small an imbalance says little about the gradient."]}, "run_times": {"this_property": ["r²SCAN single point with electric field gradients, 2 runs (5 atoms): 7 s (2,916 k-points) and 11 s (6,912 k-points) on 4 vCPUs (Intel Xeon).", "r²SCAN single point (5 atoms, 1,372 k-points): 5 s on 4 vCPUs (AMD EPYC).", "Together these used 92 vCPU-seconds."]}}